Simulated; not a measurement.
{"formula": "Mg2GaPN4", "space_group": "Pmn2_1", "property": "self-trapping of a carrier as a small polaron", "of": {"carrier": "electron"}, "method": {"name": "r²SCAN supercell at one k-point, searched from several distortions in PBEsol, with the carrier's self-interaction avoided by taking its energy from an orbital of the distorted, neutral cell and its forces from a run with a twentieth of it, and corrected for the cell's size", "program": "VASP 6.6.1, with our DFT code for the permittivities, and pydefect 0.10.1 for the correction", "known_error": "In 34 cases in oxides and halides, of which only three were free holes, it agreed with measurement on whether a carrier traps itself."}, "notes": ["A starting distortion around a single atom was calculated for Ga and P, and for no other element.", "The remaining notes are on the crystal's structure and ground state.", "The gap in r²SCAN is typically 20 to 30% too narrow, by our tests."], "values": {"trapping_energy_eV": 0.0}, "structure": {"cell": {"a": 6.144, "b": 5.633, "c": 5.075}, "sites": [["Mg", "4b", 0.2479, 0.171, 0], ["Ga", "2a", 0, 0.3542, 0.4933], ["P", "2a", 0, 0.6644, 0.9904], ["N", "2a", 0, 0.3924, 0.1112], ["N", "2a", 0, 0.6553, 0.667], ["N", "4b", 0.2226, 0.8126, 0.089]], "relaxed_in": "r²SCAN", "starting_structure": "a calculated one from the Alexandria database"}, "ground_state": {"method": "r²SCAN", "program": "our DFT code", "energy_above_hull_meV_per_atom": 34, "magnetic_order": "none"}, "notes_on_the_results": {"notes": ["The supercell has 64 atoms, and its images lie 9.8 Å apart. In that cell, at one mean-value k-point, away from Γ, VASP relaxed two starting distortions with PBEsol, and then with r²SCAN the lowest that stayed localised and the likeliest that didn't. In r²SCAN, at that k-point, the undistorted cell's lowest empty orbital is 54% on N, 35% on Ga and 7% on P, counting only what lies within spheres about the atoms, which would miss much of it if it is s-like. The electron's level is the energy of the lowest empty orbital of the distorted, neutral cell.", "A localised electron is only metastable, and costs 0.22 eV more than a free one at the conduction-band bottom. So the trapping energy is given as 0. Its level lies 1.07 eV below that edge, and the distortion costs 1.29 eV.", "35% of its orbital is on one Ga, with 31% in all on two N nearby. The Ga's 4 bonds to N, of 1.92 to 2.01 Å, lengthen by between 0.08 and 0.13 Å. The Ga moves 0.18 Å relative to those neighbours.", "These energies already include pydefect's correction for the cell's small size, mostly for the ions' polarisation beyond it. It lowers the electron's energy by 0.25 eV and deepens its level by 0.49 eV, but those parts depend on the supercell, and only the totals belong to the crystal. The correction uses a high-frequency permittivity of 4.1 to 4.6 by axis, and a static permittivity of 7.3 to 9.7 by axis."]}, "run_times": {"this_property": ["Our DFT code, r²SCAN single point (16 atoms, 54 k-points): 19 s on 4 vCPUs (Intel Xeon Platinum 8375C).", "Our DFT code, r²SCAN DFPT Γ-point phonons, permittivity and Born charges with their ground state (16 atoms, 54 k-points, further k-points of its own for the field's response): 47 s on 16 vCPUs (AMD EPYC).", "pydefect, finite-size charge corrections, 3 runs: 3 to 5 s each on 4 vCPUs (AMD EPYC), summing to 11 s."]}}